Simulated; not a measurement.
{"formula": "Ni3Sn4", "space_group": "C2/m", "property": "the elastic constants, and the bulk, shear and Young's moduli, in HSE06+D3", "method": {"name": "small strains in HSE06, starting from the crystal as relaxed in HSE06+D3", "program": "dft", "run_in": "HSE06+D3", "as_run": ["The DFT code strained the relaxed crystal in HSE06+D3. Its stresses are corrected for a coarse k-mesh by runs of r²SCAN+rVV10. r²SCAN has next to no gap there, so that correction is rough."], "in_general": "The crystal is relaxed in HSE06, with D3 dispersion if its ground state is in HSE06+D3 or has layers, chains or molecules, and strained slightly along each independent direction, in its magnetic order. Each cell's atoms are relaxed on a coarse k-mesh, and r²SCAN's change of stress on a fine one corrects for that, except in magnetic, correlated or nearly gapless insulators. The moduli are Hill's means at 0 K. The DFT code relaxes the crystal and each strained cell's atoms, and gives the stresses. Our own scripts combine them and fit the constants.", "caveats": ["Those differ slightly, which adds to the error of any difference between the runs, and can by itself fail a check."]}, "caution": "Some of these results are doubtful; see the notes after them.", "values": {"bulk_modulus_in_HSE06+D3_in_GPa": 131, "shear_modulus_in_HSE06+D3_in_GPa": 63, "Young's_modulus_in_HSE06+D3_in_GPa": 162}, "structure": {"cell": {"a": 12.044, "b": 3.906, "c": 5.166, "beta": 105}, "sites": [["Ni", "2a", 0, 0, 0], ["Ni", "4i", 0.2154, 0, 0.3348], ["Sn", "4i", 0.1709, 0, 0.8127], ["Sn", "4i", 0.4285, 0, 0.6852]], "relaxed_in": "HSE06+D3", "starting_structure": "a measured one from the Crystallography Open Database"}, "notes_on_the_results": {"notes": ["The DFT code strained the relaxed crystal in HSE06+D3. Its stresses are corrected for a coarse k-mesh by runs of r²SCAN+rVV10. r²SCAN has next to no gap there, so that correction is rough.", "Elastic constants in GPa (atoms relaxed under strains of about 2%, x along a and y in the plane of a and b): C₁₁ = 234, C₁₂ = 92.2, C₁₃ = 74.1, C₂₂ = 196, C₂₃ = 108, C₃₃ = 206, C₄₄ = 87.4, C₅₅ = 63.6, C₆₆ = 59.8, C₁₅ = −32.1, C₂₅ = 4.3, C₃₅ = −4.3, C₄₆ = 18.3.", "A polycrystal, by Hill's mean: bulk modulus 131 GPa, shear modulus 62.7 GPa, Young's modulus 162 GPa, Poisson's ratio 0.29.", "With 243 k-points on the coarse mesh in place of 135, the bulk and shear moduli are 131 and 64.2 GPa, and single strains' stiffnesses move by up to 13%.", "Held at the hybrid's lattice and not its own, and with its atoms relaxed, r²SCAN+rVV10 gives a bulk modulus of 146 GPa and a shear modulus of 65.1 GPa."], "on_the_method": {"caveats": ["With 243 k-points on the coarse mesh in place of 135, the bulk and shear moduli are 131 and 64.2 GPa, and single strains' stiffnesses move by up to 13%."]}}, "run_times": {"this_calculation": ["r²SCAN+rVV10 relaxation in a fixed cell for the elastic constants, 9 runs (7 atoms, 3,757 k-points): from 2.4 min (5 steps) to 8.0 min (6 steps) on 16 vCPUs, summing to 45 min.", "HSE06+D3 relaxation in a fixed cell for the elastic constants, 8 runs (7 atoms, 135 k-points): from 3.4 min (5 steps) to 8.4 min (7 steps) on 16 vCPUs, summing to 42 min.", "r²SCAN+rVV10 single point for the elastic constants, 16 runs (7 atoms): from 7 s (135 k-points) to 21 s (243 k-points) on 4 vCPUs (Intel Xeon), summing to 3.2 min.", "r²SCAN+rVV10 single point for the elastic constants, 8 runs (7 atoms, 3,757 k-points): 28 s to 2.8 min each on 16 vCPUs, summing to 9.8 min.", "HSE06+D3 single point for the elastic constants, 8 runs (7 atoms, 243 k-points): 1.9 to 7.7 min each on 16 vCPUs, summing to 29 min.", "Together these used 34 vCPU-hours."]}}